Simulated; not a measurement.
{"formula": "VGe2", "space_group": "I4/mmm", "property": "optical response and colour of a metal", "method": {"name": "r²SCAN", "program": "dft", "known_error": "In our tests on 21 metals, its reflectance near 633 nm missed the measured one by 4 percentage points in the median, but by 19 to 28 in copper, TiN and AuAl₂, and in an earlier test by 38 in VN."}, "notes": ["The spectrum is that of independent particles, without local fields or spin–orbit coupling. The free electrons' damping isn't calculated, but taken as 0.1 eV. The transitions between bands are smeared by 0.1 eV, and their lifetimes, which would smooth peaks and dips, are left out.", "A reflectance is a flat surface's at normal incidence, and the colour is that of its mirror reflection in daylight. They and ε are means over polarisations. The film is free-standing and has that mean ε, and the sunlight is AM1.5G. The sphere is far smaller than the wavelength, and a value for a range is a mean over photon energy. The dip is the lowest clear local minimum from 390 to 750 nm, and its place is only rough.", "The lowest plasmon is taken as the first energy at which ε₁ rises through zero with an ε₂ under 2, or under 5 if that zero is sharp. The strongest peak of energy loss can lie far higher. Over 8 eV ε₁ often grazes zero, so the plasmon can be many eV wide, and another zero could have counted. Its energy hasn't been tested against measurement."], "caution": "The crystal's structure or ground state is in some doubt; see the notes after the results.", "values": {"unscreened_plasma_energy_of_free_electrons_eV": 4.72, "least_unscreened_plasma_energy_over_polarisations_eV": 3.93, "polarisation_of_plasmon_and_onset": "across c", "lowest_plasmon_eV": 19.45, "interband_onset_eV": null, "reflectance_percent": {"450 nm": 53, "550 nm": 56, "633 nm": 51, "650 nm": 50}, "permittivity_at_633_nm": {"ε1": 14, "ε2": 21}, "dip_in_reflectance": {"wavelength_nm": 660, "reflectance_percent": 50}, "interband_ε2": {"0.5 eV": 25, "0.75 eV": 26, "1 eV": 23, "1.25 eV": 18, "1.5 eV": 33, "2 eV": 22, "3 eV": 25, "5 eV": 24}, "colour_CIELAB": {"L*": 79, "a*": -3, "b*": 1, "C*": 4}, "sunlight_absorbed_by_an_opaque_piece_percent": 45, "daylight_through_a_10_nm_film_percent": 15, "width_of_hyperbolic_range_eV": 0.0, "absorption_of_a_small_sphere_in_water_um2_per_um3": {"400 to 700 nm": 8.1, "700 to 1350 nm": 4.2}, "mean_interband_ε2_from_800_to_2500_nm": 25}, "structure": {"cell": {"a": 3.259, "c": 8.178}, "sites": [["V", "2a", 0, 0, 0], ["Ge", "4e", 0, 0, 0.3392]], "relaxed_in": "r²SCAN", "starting_structure": "a calculated one from the Alexandria database"}, "ground_state": {"method": "r²SCAN", "program": "dft", "energy_above_hull_meV_per_atom": 144, "magnetic_order": "none"}, "notes_on_the_results": {"notes": ["The free electrons' plasma energy is 4.72 eV (5.1 across c and 3.9 along c). The plasmon is given for light polarised across c, where the crystal conducts best. That polarisation's ε₁ first rises through zero at 1.04 eV, but with an ε₂ of 22 that is too damped to count as a plasmon. The lowest zero that is sharp, or has little loss, is the plasmon at 19.45 eV.", "Up to 8 eV, the mean ε₂ of the transitions between bands has local peaks of 26 at 0.7 eV, 32 at 1.5 eV, 30 at 2.3 eV and 24 at 4.9 eV. For light polarised across c, the ε₂ of the transitions between bands is already over 1 at 0.3 eV, the lowest energy that is looked at, so no onset is given. A clear window, in which it stays under 1 just above the plasmon, is looked for only where the plasmon lies under 5 eV.", "At 633 nm, depending on the polarisation, it reflects 48% across c and 57% along c, a contrast of 9 points.", "Between 0.5 and 5 eV, a small sphere of it in water absorbs with its most prominent peak at 1.12 eV, where its cross-section for each volume is 4.5 μm² per μm³ and ε is 4.1 + 19i for the polarisation that absorbs most. By 5 eV that cross-section has risen further, to 25. The sphere's plasmon needs ε₁ near −3.5 and a small ε₂.", "From 0.58 eV to 1.04 eV, ε₁ is negative for one polarisation and positive for another, and that is the widest of several such stretches. But to count as hyperbolic it has to be larger in size than ε₂ in both, and no such range is 0.05 eV wide. Within that stretch it comes nearest at 0.74 eV, where ε is −14 + 32i across c and 13 + 31i along c.", "The remaining notes are on the crystal's structure and ground state.", "Another structure of this formula, one from the Materials Project in space group P6_222, lies 50 meV per atom below the crystal."]}, "run_times": {"this_property": ["r²SCAN single point with independent-particle optics (3 atoms, 1,600 k-points, 800-point k-mesh for the optics, 41 bands, k·p interpolation between the k-points): 25 s on 4 vCPUs (AMD EPYC)."]}}